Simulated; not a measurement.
{"formula": "CaCo2GeN", "space_group": "Cmcm", "property": "altermagnetism and spin splitting", "method": {"name": "r²SCAN", "program": "dft", "known_error": "Its classing of a given order agreed with a second analysis for all 137 antiferromagnets in our tests, so it is as sure as the calculated order and structure."}, "notes": ["In the calculated order, spins are opposed in all of the Co–Co pairs at 2.65 Å and in none at 2.81 Å. The real crystal's pattern can be another.", "The remaining notes are on the crystal's structure and ground state.", "r²SCAN can give a metal moments that are too large, or that the real one lacks, and can choose the wrong order."], "values": {"is_altermagnet": false, "largest_spin_moment_within_a_sphere_μB": 1.03}, "structure": {"cell": {"a": 3.701, "b": 10.757, "c": 6.786}, "sites": [["Ca", "4c", 0, 0.4541, 0.25], ["Co", "8f", 0, 0.1582, 0.0548], ["Ge", "4c", 0, 0.7304, 0.25], ["N", "4a", 0, 0, 0]], "relaxed_in": "r²SCAN", "starting_structure": "a calculated one from the Alexandria database"}, "ground_state": {"method": "r²SCAN", "program": "dft", "energy_above_hull_meV_per_atom": 0, "magnetic_order": "antiferromagnetic"}, "notes_on_the_results": {"notes": ["It isn't an altermagnet, since a translation takes one spin's atoms to the other's, which makes the two spins' bands the same at every k-point. None of the orders that were searched is one."]}}